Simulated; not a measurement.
{"formula": "Y5Ru19P12", "space_group": "P-62m", "property": "orbital make-up of the electronic states", "method": {"name": "r²SCAN, with Löwdin's projections of the states", "program": "our DFT code", "known_error": "In our tests on 61 crystals, our DFT code and VASP agreed within 0.05 eV on a centre and 1 point on a share nine times in ten, but another choice of orbitals often changes a share by 10 to 60% of itself, and typically moves a centre by 0.1 eV, or by 0.3 for an early metal's d and 0.7 for a metal's p."}, "notes": ["Our DFT code projects the states on free atoms' orbitals, made orthogonal by Löwdin's method, and our own script averages over energy, so counts and shares are approximate.", "A shell's centre is the mean energy of the middle 80% of its filled states, over all its element's atoms, and its marks are the means around their 10% and 90% points. Its count includes its share of the bonds, so a formally empty shell has one too.", "Energies are from the Fermi level, and states are counted down to −12 eV, or −17 for Y 4d and P 3p. A shell may have gaps between its marks, so its centre is a mean and needn't be a level. Weight in a distant band can pull a mark far out, and the centre too.", "Densities of states are of both spins, and are converged to about 5%, except beside narrow peaks and in dips. Those at the Fermi level are averaged over about 0.1 eV, so beside a steep edge they take in its tail.", "The rest of the states lies in shells that aren't named, such as most elements' outer s, or in no orbital, as between the atoms. Most metals' empty p shells aren't projected on, so their neighbours' counts and shares take in part of that weight.", "The d shell of Y is wide enough to take in part of the neighbours' states, so its weight in the filled states and at the Fermi level can be too high."], "values": {"filled_shells": {"Y 4d": {"electrons_per_atom": 2.1, "centre_eV": -2.81, "lower_mark_eV": null, "upper_mark_eV": -0.5}, "Ru 4d": {"electrons_per_atom": 7.4, "centre_eV": -2.64, "lower_mark_eV": -5.8, "upper_mark_eV": -0.6}, "P 3p": {"electrons_per_atom": 3.4, "centre_eV": -5.11, "lower_mark_eV": -6.6, "upper_mark_eV": -2.1}}, "states_at_the_fermi_level_per_eV_per_atom": 0.42, "mean_states_per_eV_per_atom_in_ranges_from_the_fermi_level": {"−1.5 to 0 eV": 1.0, "−0.3 to 0 eV": 0.67, "0 to 0.3 eV": 0.4, "0 to 1.5 eV": 0.37}, "shares_at_the_fermi_level_percent": {"Ru 4d": 71, "Y 4d": 12, "P 3p": 10, "the rest": 8}, "states_at_the_fermi_level_per_eV_per_atom_of_its_element": {"Y 4d": 0.36, "Ru 4d": 0.56, "P 3p": 0.12}}, "structure": {"cell": {"a": 12.448, "c": 3.964}, "sites": [["Y", "2c", "1/3", "2/3", 0], ["Y", "3g", 0.1837, 0, 0.5], ["Ru", "1a", 0, 0, 0], ["Ru", "3f", 0.5547, 0, 0], ["Ru", "3g", 0.7169, 0, 0.5], ["Ru", "6j", 0.185, 0.8075, 0], ["Ru", "6k", 0.1255, 0.4923, 0.5], ["P", "3f", 0.3733, 0, 0], ["P", "3f", 0.8149, 0, 0], ["P", "6k", 0.1716, 0.6945, 0.5]], "relaxed_in": "r²SCAN", "starting_structure": "a calculated one from the Materials Project"}, "ground_state": {"method": "r²SCAN", "program": "our DFT code", "energy_above_hull_meV_per_atom": 0, "magnetic_order": "none"}, "notes_on_the_results": {"notes": ["Part of Y 4d lies far down, among the s bands, which pull its lower mark down to −8.6 eV, so that isn't given as a value.", "Within 1.5 eV of the Fermi level the density of states, per eV and atom and averaged over about 0.1 eV, is highest (1.32) at the lower end of that range. Within 1.5 eV of the Fermi level it is lowest (0.21) at +0.70 eV."]}, "run_times": {"this_property": ["Our DFT code, r²SCAN single point with density of states (36 atoms, 144 k-points, 612-point k-mesh for the density of states): 2.6 min on 16 vCPUs (AMD EPYC)."]}}